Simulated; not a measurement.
{"formula": "CrPd9Ga2", "space_group": "P4/mmm", "property": "relaxed structure and formation energy", "method": {"name": "r²SCAN", "program": "dft", "known_error": "On magnetic metals in our tests, it missed measured formation enthalpies by 0.08 eV per atom and volumes by 2% on average. Its competing phases and elements may have used any of our builds. Put on one zero, their energies agreed within 0.13 meV per atom in nine of ten, but about one magnetic run in fifty ended in another state."}, "notes": ["A learned potential took the relaxation's first steps, and DFT finished it. No distortion of lower symmetry was looked for, except any that an order of spins or orbitals brings, so the crystal may be unstable against one.", "The hull is built from a list of measured and predicted phases of these elements, in the same method. Most of those were relaxed by a learned potential and then loosely by DFT, which in a few left the potential's cell as it was.", "In our tests the cohesive energies of 22 transition metals missed by 0.4 eV per atom on average, and a compound carries its elements' errors in proportion.", "The states at the Fermi level are averaged over about 0.1 eV.", "A label such as Pd1 counts that element's sites, in the structure's order.", "Our list of phases has no other structure of this formula, so none was compared.", "r²SCAN puts the magnetic metals Cr, Fe and Co too low in energy beside many of their compounds, so one that has been made can seem unstable, most of all where that element is among its competing phases. In our tests, the formation energies of CoSb, Co₂P, Zr₂Co, HfCo₂, FeGe, FeSi and Cr₃Si lay about 0.1 to 0.2 eV per atom above measured ones, but those of Pt's alloys with Cr or Fe (CrPt₃, FePt, FePt₃ and Fe₃Pt) lay about as far below.", "r²SCAN can give a metal moments that are too large, or that the real one lacks, and can choose the wrong order."], "values": {"formation_energy_eV_per_atom": -0.356, "energy_above_hull_meV_per_atom": 35, "cohesive_energy_eV_per_atom": 4.2, "band_gap_eV": 0.0, "states_at_fermi_level_per_eV_per_atom": 0.79, "unenhanced_sommerfeld_coefficient_mJ_per_K2_per_mol_of_atoms": 1.87, "density_g_per_cm3": 10.84, "volume_Å3_per_atom": 14.67, "magnetic_order": "antiferromagnetic", "kind_of_order_is_decided_in_this_method": true, "net_moment_μB_per_formula_unit": 0.0, "dimensions_of_bonding": 3, "is_polar": false, "nearest_neighbours_Å": {"Pd–Ga": 2.72, "Pd–Pd": 2.73, "Cr–Pd": 2.75}, "neighbours": {"Cr": "12 Pd (8 at 2.75 and 4 at 2.76 Å) [cuboctahedron]", "Pd1": "8 Pd at 2.75 Å and 4 Cr at 2.76 Å [cuboctahedron]", "Pd2": "4 Ga at 2.72 Å and 8 Pd (4 at 2.75 and 4 at 2.76 Å) [cuboctahedron]", "Pd3": "8 Pd (4 at 2.73 and 4 at 2.75 Å) and 4 Ga at 2.76 Å [cuboctahedron]", "Pd4": "8 Pd (2 at 2.73, 2 at 2.75 and 4 at 2.76 Å), 2 Cr at 2.75 Å and 2 Ga at 2.77 Å [cuboctahedron]", "Ga": "12 Pd (4 at 2.72, 4 at 2.76 and 4 at 2.77 Å) [cuboctahedron]"}, "shortest_distances_of_other_pairs_Å": {"Ga–Ga": 3.77, "Cr–Ga": 3.89, "Cr–Cr": 3.9}, "lowest_mixture_of_other_formulas": [{"formula": "Pd13Ga5", "space_group": "C2/m", "share_of_atoms": 0.5, "formation_energy_eV_per_atom": -0.558, "structure_is_from": "the Materials Project"}, {"formula": "CrPd3", "space_group": "Pm-3m", "share_of_atoms": 0.333, "formation_energy_eV_per_atom": -0.161, "structure_is_from": "the Materials Project"}, {"formula": "Pd5Ga", "space_group": "Pnma", "share_of_atoms": 0.167, "formation_energy_eV_per_atom": -0.351, "structure_is_by_analogy": true}], "energy_above_that_mixture_meV_per_atom": 35}, "structure": {"cell": {"a": 3.903, "c": 11.554}, "sites": [["Cr", "1a", 0, 0, 0], ["Pd", "1c", 0.5, 0.5, 0], ["Pd", "2e", 0, 0.5, 0.5], ["Pd", "2h", 0.5, 0.5, 0.3329], ["Pd", "4i", 0, 0.5, 0.1671], ["Ga", "2g", 0, 0, 0.3366]], "relaxed_in": "r²SCAN", "before_relaxation": {"source": "a calculated one from the Alexandria database", "space_group": "P4/mmm", "cell": {"a": 3.921, "c": 11.724}, "sites": [["Cr", "1a", 0, 0, 0], ["Pd", "1c", 0.5, 0.5, 0], ["Pd", "2e", 0, 0.5, 0.5], ["Pd", "2h", 0.5, 0.5, 0.3323], ["Pd", "4i", 0, 0.5, 0.1655], ["Ga", "2g", 0, 0, 0.3357]]}}, "notes_on_the_results": {"notes": ["The formation energy is relative to antiferromagnetic bcc Cr, fcc Pd (ferromagnetic in r²SCAN, unlike the real metal; the moments lower that metal by about 10 meV per Pd atom) and α-Ga."]}, "run_times": {"relaxation_and_ground_state": ["The learned potential PET-OMat, first guess at the structure, which DFT may not use (12 atoms): 12 s on 4 vCPUs (AMD EPYC).", "r²SCAN single point, 5 runs (12 atoms, spin-polarised): from 10 s (50 k-points) to 22 s (256 k-points, light settings) on 4 vCPUs (AMD EPYC), summing to 84 s.", "r²SCAN single point, 7 runs (spin-polarised): from 12 s (12 atoms, 486 k-points) to 29 s (24 atoms, 294 k-points) on 16 vCPUs, summing to 2.0 min.", "r²SCAN relaxation, 2 runs (spin-polarised): 15 s (12 atoms, 200 k-points, 6 steps) and 32 s (24 atoms, 128 k-points, 5 steps) on 16 vCPUs (AMD EPYC).", "r²SCAN single point with band energies (24 atoms, 294 k-points, bands at 72 k-points, spin-polarised): 55 s on 16 vCPUs (AMD EPYC).", "Together these used 66 vCPU-minutes."]}}